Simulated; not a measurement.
{"formula": "Cs3Pr2NdSe6", "space_group": "C2/m", "property": "effective masses", "method": {"name": "r²SCAN+rVV10 without spin–orbit coupling or phonons, as the bare bands' conductivity masses, averaged over each edge's carriers at 300 K", "program": "Our DFT code and BoltzTraP2 26.3.1", "known_error": "We have no test with 4f electrons in the core, and in our tests against HSE06 with spin–orbit coupling, r²SCAN's mean masses were 8% off for the electrons of 12 semiconductors and 13% off for the holes of nine, which were mostly too light."}, "notes": ["A carrier's mass is the harmonic mean over directions.", "The distance to the next band is the least at one k-point, among the states within 0.1 eV of the edge.", "Real 4f levels, which are left out, can lie within the gap, and then take the place of a band edge.", "Spin–orbit coupling splits a degenerate valence top, and can make the holes' density-of-states mass lighter.", "Coordinates of k are in the reciprocal axes of the conventional cell.", "The remaining notes are on the crystal's structure and ground state.", "Pr and Nd are calculated as trivalent, with their 4f electrons held in the core, so those moments and levels are left out. Their PAW files are pslibrary's, regenerated with an added f projector that was set by agreement with VASP.", "The gap in r²SCAN+rVV10 is usually too narrow, but the 4f levels that are left out, above all Pr's and Tb's, can really lie inside a wide gap, and make the real one narrower still."], "structure": {"cell": {"a": 7.574, "b": 13.119, "c": 8.719, "beta": 106.83}, "sites": [["Cs", "2a", 0, 0, 0], ["Cs", "4g", 0, 0.3329, 0], ["Pr", "4h", 0, 0.1666, 0.5], ["Nd", "2d", 0, 0.5, 0.5], ["Se", "4i", 0.2331, 0, 0.6935], ["Se", "8j", 0.2301, 0.3343, 0.6932]], "relaxed_in": "r²SCAN+rVV10", "starting_structure": "a calculated one from the Alexandria database"}, "values": {"electron_mass_mₑ": 0.49, "electron_masses_by_direction_mₑ": {"along b": 0.45, "along a": 0.45, "normal to the ab plane": 0.62}, "electron_density_of_states_mass_mₑ": 1.2, "effective_density_of_conduction_states_at_300_K_per_cm3": 3.4e+19, "conduction_bottom_at": "zone-boundary point k = (0, 1, 0)", "distance_to_the_next_conduction_band_eV": 0.37, "hole_mass_mₑ": 0.79, "hole_masses_by_direction_mₑ": {"along a": 0.57, "along b": 0.58, "normal to the ab plane": 3.3}, "hole_density_of_states_mass_mₑ": 1.6, "effective_density_of_valence_states_at_300_K_per_cm3": 4.9e+19, "valence_top_at": "Γ", "distance_to_the_next_valence_band_eV": 0.0}, "ground_state": {"method": "r²SCAN+rVV10", "program": "our DFT code", "energy_above_hull_meV_per_atom": 2, "magnetic_order_without_4f_moments": "none"}, "notes_on_the_results": {"notes": ["Two bands meet at the valence top, to within 5 meV."]}, "run_times": {"this_property": ["Our DFT code, r²SCAN+rVV10 single point with band energies, 6 runs (12 atoms, 3×3×3 k-mesh): from 11 s (bands at 263 k-points) to 44 s (bands at 320 k-points) on 16 vCPUs, summing to 2.6 min.", "BoltzTraP2, band interpolation and Boltzmann transport (12 atoms, 7 bands, 658 irreducible k-points): 31 s on 4 vCPUs (Intel Xeon).", "Together these used 43 vCPU-minutes."]}}